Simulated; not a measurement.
{"formula": "YInTeO6", "space_group": "P-31c", "property": "infrared spectrum", "method": {"name": "r²SCAN, from the harmonic vibrations at Γ and the Born charges", "program": "dft", "known_error": "In our tests of r²SCAN on 200 measured infrared and Raman lines of 41 crystals, half of the frequencies were within 1.6% and nine in ten within 7%, soft ones worst, but no intensity was compared with a measurement."}, "notes": ["By symmetry, the optical modes are 3A1g + 8Eg, seen in Raman spectra alone; 5A2u + 9Eu, seen in infrared spectra alone; and 4A1u + 5A2g, seen in neither.", "Only a few kinds of bond are examined in naming a mode's motion, so it may also stretch others.", "The lines are at their harmonic, transverse frequencies. Stability away from Γ wasn't calculated. Intensities are areas, averaged over directions and for a mole of the formula as it's written. A relative one has the largest as 100, and is null where symmetry forbids the line. Brackets give the direction of the field that is absorbed. Only the main shares of the kinetic energy are given.", "The values leave out spin–orbit coupling.", "The remaining notes are on the crystal's structure and ground state.", "The gap in r²SCAN is typically 20 to 30% too narrow, by our tests."], "values": {"infrared_active_lines": 14, "strongest_line_cm-1": 497, "its_intensity_km_per_mol": 1701, "total_intensity_km_per_mol": 6731, "highest_polar_longitudinal_frequency_cm-1": 726, "lines": [{"frequency_cm-1": 99, "symmetry": "A2g", "relative_intensity": null, "raman_active": false, "kinetic_energy": "In 93%"}, {"frequency_cm-1": 100, "symmetry": "Eg", "relative_intensity": null, "raman_active": true, "kinetic_energy": "In 42%, Te 35%, O 23%"}, {"frequency_cm-1": 111, "symmetry": "A2u (∥ c)", "relative_intensity": 2, "raman_active": false, "kinetic_energy": "In 53%, Te 29%, O 18%"}, {"frequency_cm-1": 138, "symmetry": "A2g", "relative_intensity": null, "raman_active": false, "kinetic_energy": "Te 70%, O 29%"}, {"frequency_cm-1": 146, "symmetry": "Eu (⊥ c)", "relative_intensity": 2, "raman_active": false, "kinetic_energy": "Y 92%"}, {"frequency_cm-1": 164, "symmetry": "A2u (∥ c)", "relative_intensity": 16, "raman_active": false, "kinetic_energy": "Y 62%, O 25%"}, {"frequency_cm-1": 178, "symmetry": "Eu (⊥ c)", "relative_intensity": 21, "raman_active": false, "kinetic_energy": "Y 79%"}, {"frequency_cm-1": 188, "symmetry": "Eu (⊥ c)", "relative_intensity": 3, "raman_active": false, "kinetic_energy": "O 82%"}, {"frequency_cm-1": 221, "symmetry": "A1u", "relative_intensity": null, "raman_active": false, "kinetic_energy": "Y 96%"}, {"frequency_cm-1": 224, "symmetry": "Eg", "relative_intensity": null, "raman_active": true, "kinetic_energy": "O 65%, In 24%"}, {"frequency_cm-1": 265, "symmetry": "Eu (⊥ c)", "relative_intensity": 37, "raman_active": false, "kinetic_energy": "O 44%, In 41%"}, {"frequency_cm-1": 284, "symmetry": "Eg", "relative_intensity": null, "raman_active": true, "kinetic_energy": "O 56%, In 31%"}, {"frequency_cm-1": 292, "symmetry": "A2u (∥ c)", "relative_intensity": 4, "raman_active": false, "kinetic_energy": "O 66%, Te 18%, Y 16%"}, {"frequency_cm-1": 323, "symmetry": "A2g", "relative_intensity": null, "raman_active": false, "kinetic_energy": "O 86%"}, {"frequency_cm-1": 327, "symmetry": "Eu (⊥ c)", "relative_intensity": 13, "raman_active": false, "kinetic_energy": "O 66%, Te 27%"}, {"frequency_cm-1": 337, "symmetry": "Eg", "relative_intensity": null, "raman_active": true, "kinetic_energy": "O 77%, Te 22%"}, {"frequency_cm-1": 344, "symmetry": "A1u", "relative_intensity": null, "raman_active": false, "kinetic_energy": "O 100%"}, {"frequency_cm-1": 380, "symmetry": "A1g", "relative_intensity": null, "raman_active": true, "kinetic_energy": "O 100%"}, {"frequency_cm-1": 408, "symmetry": "Eu (⊥ c)", "relative_intensity": 55, "raman_active": false, "kinetic_energy": "O 91%"}, {"frequency_cm-1": 424, "symmetry": "Eg", "relative_intensity": null, "raman_active": true, "kinetic_energy": "O 94%"}, {"frequency_cm-1": 450, "symmetry": "A2u (∥ c)", "relative_intensity": 52, "raman_active": false, "kinetic_energy": "O 79%"}, {"frequency_cm-1": 497, "symmetry": "Eu (⊥ c)", "relative_intensity": 100, "raman_active": false, "kinetic_energy": "O 89%"}, {"frequency_cm-1": 505, "symmetry": "A2g", "relative_intensity": null, "raman_active": false, "kinetic_energy": "O 94%"}, {"frequency_cm-1": 510, "symmetry": "Eg", "relative_intensity": null, "raman_active": true, "kinetic_energy": "O 91%"}, {"frequency_cm-1": 554, "symmetry": "A1g", "relative_intensity": null, "raman_active": true, "kinetic_energy": "O 100%"}, {"frequency_cm-1": 563, "symmetry": "A1u", "relative_intensity": null, "raman_active": false, "kinetic_energy": "O 98%"}, {"frequency_cm-1": 568, "symmetry": "Eu (⊥ c)", "relative_intensity": 7, "raman_active": false, "kinetic_energy": "O 100%", "motion": "stretches Te–O"}, {"frequency_cm-1": 585, "symmetry": "Eg", "relative_intensity": null, "raman_active": true, "kinetic_energy": "O 100%", "motion": "stretches Te–O"}, {"frequency_cm-1": 604, "symmetry": "A2u (∥ c)", "relative_intensity": 41, "raman_active": false, "kinetic_energy": "O 90%", "motion": "stretches Te–O"}, {"frequency_cm-1": 638, "symmetry": "Eu (⊥ c)", "relative_intensity": 42, "raman_active": false, "kinetic_energy": "O 95%", "motion": "stretches Te–O"}, {"frequency_cm-1": 645, "symmetry": "Eg", "relative_intensity": null, "raman_active": true, "kinetic_energy": "O 94%", "motion": "stretches Te–O"}, {"frequency_cm-1": 709, "symmetry": "A1u", "relative_intensity": null, "raman_active": false, "kinetic_energy": "O 98%", "motion": "stretches Te–O"}, {"frequency_cm-1": 712, "symmetry": "A1g", "relative_intensity": null, "raman_active": true, "kinetic_energy": "O 100%", "motion": "stretches Te–O"}, {"frequency_cm-1": 722, "symmetry": "A2g", "relative_intensity": null, "raman_active": false, "kinetic_energy": "O 85%", "motion": "stretches Te–O"}]}, "structure": {"cell": {"a": 5.349, "c": 9.566}, "sites": [["Y", "2b", 0, 0, 0], ["In", "2c", "1/3", "2/3", 0.25], ["Te", "2d", "2/3", "1/3", 0.25], ["O", "12i", 0.0329, 0.3704, 0.6363]], "relaxed_in": "r²SCAN", "starting_structure": "a calculated one from the Alexandria database"}, "ground_state": {"method": "r²SCAN", "program": "dft", "energy_above_hull_meV_per_atom": 34, "magnetic_order": "none"}, "notes_on_the_results": {"notes": ["The Born charges, as means over directions and each element's atoms, are 4.22 for Y, 3.21 for In, 5.09 for Te and −2.09 for O. A line's dipole needn't follow from the mean Born charges, since their principal values run from 2.40 to 3.61 for In and from −2.90 to −1.26 for O."]}, "run_times": {"this_property": ["r²SCAN DFPT Γ-point phonons, permittivity and Born charges with their ground state (18 atoms, 48 k-points, further k-points of its own for the field's response): 28 s on 16 vCPUs (AMD EPYC)."]}}